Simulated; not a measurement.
{"formula": "ErBiW2O9", "space_group": "Pnma", "property": "relaxed structure and ground state", "method": {"name": "rev-vdW-DF2", "program": "VASP 6.6.1", "in_general": "The crystal is relaxed with density functional theory in VASP, a plane-wave PAW code, using rev-vdW-DF2, a nonlocal van der Waals functional, with spin. DFT starts from a learned potential's guess (PET-MAD or PET-OMat) where that lies near the starting structure, and from the starting structure too where the guess goes far. A few collinear magnetic orders are tried wherever a moment survives, and the relaxation keeps the starting symmetry unless such an order lowers it. All this is at 0 K, for perfectly ordered crystals, without zero-point energy, spin–orbit coupling or a Hubbard U. VASP gives the energies, forces and stresses, and our own optimiser moves the atoms and the cell, with the stress corrected for the finite cutoff.", "caveats": ["Holding 4f in the core can leave false steps in formation energy against La and Lu, which keep it in the valence. We haven't measured them in rev-vdW-DF2. A frozen 4f shell overstates the lanthanides' contraction. In our r²SCAN tests against measured cells, insulators' volumes were typically 2% too large with Pr or Nd and 1 to 2% too small with Dy to Tm, against 0.5% too large with Y, La or Lu.", "Spin–orbit coupling, which is left out, may narrow this gap. In our tests on 266 insulators with bismuth, pooled over methods from PBE and r²SCAN to hybrids and G₀W₀, it took 0.45 eV off the gap in the median, and up to 1.7.", "Our PAW files hold the 4f electrons of Er in the core, as those of a trivalent ion, so its 4f moments and levels are left out unless a method treats that shell by name."]}, "notes": ["Er is calculated as trivalent, with its 4f electrons held in the core, so their moment and levels are left out.", "Holding 4f in the core can leave false steps in formation energy against La and Lu, which keep it in the valence. We haven't measured them in rev-vdW-DF2. A frozen 4f shell overstates the lanthanides' contraction. In our r²SCAN tests against measured cells, insulators' volumes were typically 2% too large with Pr or Nd and 1 to 2% too small with Dy to Tm, against 0.5% too large with Y, La or Lu."], "structure": {"cell": {"a": 32.03, "b": 5.654, "c": 3.931}, "sites": [["Er", "4c", 0.1678, 0.25, 0.24], ["Bi", "4c", 0.0279, 0.25, 0.7735], ["W", "4c", 0.2937, 0.25, 0.2972], ["W", "4c", 0.4199, 0.25, 0.7903], ["O", "4c", 0.2385, 0.25, 0.2327], ["O", "4c", 0.2975, 0.25, 0.754], ["O", "4c", 0.4261, 0.25, 0.251], ["O", "8d", 0.0294, 0.5199, 0.2436], ["O", "8d", 0.1143, 0.5003, 0.2407], ["O", "8d", 0.1786, 0.0289, 0.7363]], "relaxed_in": "rev-vdW-DF2", "starting_structure": "a calculated one from the Materials Project", "before_relaxation": {"space_group": "Pnma", "cell": {"a": 32.713, "b": 5.749, "c": 3.916}, "sites": [["Er", "4c", 0.1672, 0.25, 0.2399], ["Bi", "4c", 0.0267, 0.25, 0.7732], ["W", "4c", 0.2934, 0.25, 0.2684], ["W", "4c", 0.42, 0.25, 0.7629], ["O", "4c", 0.2382, 0.25, 0.2359], ["O", "4c", 0.2977, 0.25, 0.7479], ["O", "4c", 0.4267, 0.25, 0.2486], ["O", "8d", 0.0294, 0.5198, 0.2442], ["O", "8d", 0.1143, 0.5002, 0.2429], ["O", "8d", 0.1787, 0.0309, 0.7379]]}}, "values": {"volume_Å3_per_atom": 13.69, "density_g_per_cm3": 8.28, "formation_energy_eV_per_atom": -2.467, "band_gap_eV": 2.72, "least_direct_gap_eV": 3.03, "magnetic_order_without_4f_moments": "none"}, "notes_on_the_results": {"notes": ["Relaxed ErBiW₂O₉: space group Pnma, 52 atoms in the primitive cell, 13.69 Å³ per atom, 8.28 g/cm³", "Neighbours: Er has 7 O at 2.22 to 2.37 Å [2 more O at 3.04 Å]. Bi has 6 O (2 at 2.25, 2 at 2.40 and 2 at 2.58 Å). W1 has 5 O (4 at 1.79 to 1.83 and 1 at 2.14 Å) [WO₅ trigonal bipyramid]. W2 has 6 O (3 at 1.80 to 1.82 and 3 at 2.09 to 2.13 Å) [WO₆ octahedron, uneven bonds, angles 77 to 104°]. O1 and O5 have 1 W at 1.79 to 1.80 Å and 1 Er at 2.22 to 2.26 Å. O2 and O3 have 2 W (1 at 1.80 to 1.82 and 1 at 2.13 to 2.14 Å) (168 to 173° apart). O4 has 1 W at 2.09 Å and 3 Bi (1 at 2.25, 1 at 2.40 and 1 at 2.58 Å). O6 has 1 W at 1.83 Å and 2 Er at 2.34 and 2.37 Å. The shortest Bi–W distance is 3.47 Å, Er–W 3.54 Å, Bi–Bi 3.79 Å, Er–Er 3.93 Å and W–W 3.93 Å.", "Formation energy: −2.467 eV per atom, from hcp Er (space group P6_3/mmc), rhombohedral Bi (space group R-3m), bcc W (space group Im-3m) and O₂ molecules.", "Magnetism: no moments survive from a start with parallel spins. Er's 4f moment is left out, since its 4f electrons are held in the core.", "Band gap (rev-vdW-DF2): 2.72 eV, indirect, from the zone-boundary point k = (0, 0.5, 0.5) to Γ. The least direct gap is 3.03 eV, at a point near k = (0, 0.22, 0). Spin–orbit coupling, which is left out, may narrow this gap. In our tests on 266 insulators with bismuth, pooled over methods from PBE and r²SCAN to hybrids and G₀W₀, it took 0.45 eV off the gap in the median, and up to 1.7. Here k is in the reciprocal axes of the conventional cell."]}, "run_times": {"this_calculation": ["The learned potential PET-OMat, first guess at the structure, which DFT may not use (52 atoms): 13 s on 4 vCPUs (AMD EPYC).", "VASP, rev-vdW-DF2 single point, 2 runs (52 atoms): 12 min (36 k-points) and 15 min (18 k-points, spin-polarised, light settings) on 32 vCPUs.", "The learned potential PET-OMat, finite-difference Hessian to precondition DFT's relaxation (52 atoms): 21 s on 4 vCPUs (AMD EPYC).", "VASP, rev-vdW-DF2 relaxation (52 atoms, 18 k-points, 9 steps): 64 min on 32 vCPUs (Intel Xeon).", "VASP, rev-vdW-DF2 single point with band energies (52 atoms, 20 k-points, bands at 119 k-points): 65 min on 32 vCPUs (AMD EPYC).", "Together these used 84 vCPU-hours."]}}